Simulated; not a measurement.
{"formula": "Zr3Ni2AuAl3", "space_group": "P-62m", "property": "Mössbauer parameters", "of": {"nucleus": "197Au"}, "method": {"name": "r²SCAN", "program": "dft", "known_error": "Those of linear gold(I) were 11 to 38% too small, and those of square-planar gold(III) up to 1.9 mm/s off, most of all where the measured one is near zero."}, "notes": ["Spin–orbit coupling is left out, which can move the gradients at and beside Au. In our tests it moved some heavy elements' by next to nothing, and Bi's in Bi₂Se₃ by over half.", "The line was fitted to shifts from −1.47 to +2.45 mm/s, so one outside that range may be further off."], "structure": {"cell": {"a": 6.659, "c": 3.94}, "sites": [["Zr", "3f", 0.4265, 0, 0], ["Ni", "2d", "1/3", "2/3", 0.5], ["Au", "1a", 0, 0, 0], ["Al", "3g", 0.7414, 0, 0.5]], "relaxed_in": "r²SCAN", "starting_structure": "a calculated one from the Open Quantum Materials Database"}, "values": {"sites": {"Au": {"isomer_shift_mm_per_s": null, "quadrupole_splitting_mm_per_s": -1.2, "Vzz_1e21_V_per_m2": -11.3, "asymmetry": 0, "Vzz_axis": "along c"}}}, "ground_state": {"method": "r²SCAN", "program": "dft", "energy_above_hull_meV_per_atom": 61, "magnetic_order": "none"}, "notes_on_the_results": {"notes": ["The parameters are for atoms at rest. Velocities are for the γ ray of 77.3 keV. The splitting has the sign of eQVzz, for the ground level's tabulated quadrupole moment Q of +547 mb (Stone, IAEA, INDC(NDS)-0833, 2021).", "At Au the isomer shift comes out as +5.85 mm/s.", "By Löwdin's projections in the DFT code, Au's d orbitals hold 9.46 electrons, and dxy + dx²−y² − (dxz + dyz)/2 − dz² is 0.00, with z along the axis of Vzz. These counts move charge from anions to cations, so they compare only between sites with like neighbours, and to about 0.03 electron. A positive imbalance makes Vzz more positive, but uneven p orbitals, which aren't counted, often outweigh it.", "The isomer shift is against a source in Pt, from the density at the nucleus by a straight line that is fitted to the measured shifts of 12 sites. It misses those by nearly a fifth of their range, so the shift isn't given as a value."]}, "run_times": {"this_property": ["r²SCAN single point with electric field gradients (9 atoms, 3,087 k-points): 66 s on 4 vCPUs (Intel Xeon).", "r²SCAN single point with electric field gradients on a coarser k-mesh as a check (9 atoms, 1,600 k-points): 54 s on 4 vCPUs (Intel Xeon).", "r²SCAN single point (9 atoms, 832 k-points): 27 s on 4 vCPUs (AMD EPYC).", "Together these used 9.8 vCPU-minutes."]}}